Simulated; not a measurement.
{"formula": "ScAu3Al7", "space_group": "R-3c", "property": "Mössbauer parameters", "of": {"nucleus": "197Au"}, "method": {"name": "r²SCAN", "program": "dft", "known_error": "Those of linear gold(I) were 11 to 38% too small, and those of square-planar gold(III) up to 1.9 mm/s off, most of all where the measured one is near zero."}, "notes": ["Spin–orbit coupling is left out, which can move the gradients at and beside Au. In our tests it moved some heavy elements' by next to nothing, and Bi's in Bi₂Se₃ by over half.", "The line was fitted to shifts from −1.47 to +2.45 mm/s, so one outside that range may be further off."], "structure": {"cell": {"a": 7.98, "c": 20.824}, "sites": [["Sc", "6b", 0, 0, 0], ["Au", "18e", 0.3273, 0, 0.25], ["Al", "6a", 0, 0, 0.25], ["Al", "36f", 0.0101, 0.2062, 0.1371]], "relaxed_in": "r²SCAN", "starting_structure": "a calculated one from the Alexandria database"}, "values": {"sites": {"Au": {"isomer_shift_mm_per_s": null, "quadrupole_splitting_mm_per_s": -0.68, "Vzz_1e21_V_per_m2": -6.32, "asymmetry": 0.33, "Vzz_axis": "at 59° to its shortest bond (to Al)"}}}, "ground_state": {"method": "r²SCAN", "program": "dft", "energy_above_hull_meV_per_atom": 31, "magnetic_order": "none"}, "notes_on_the_results": {"notes": ["The parameters are for atoms at rest. Velocities are for the γ ray of 77.3 keV. The splitting has the sign of eQVzz, for the ground level's tabulated quadrupole moment Q of +547 mb (Stone, IAEA, INDC(NDS)-0833, 2021).", "At Au the isomer shift comes out as +4.81 mm/s.", "By Löwdin's projections in the DFT code, Au's d orbitals hold 9.50 electrons, and dxy + dx²−y² − (dxz + dyz)/2 − dz² is +0.04, with z along the axis of Vzz. These counts move charge from anions to cations, so they compare only between sites with like neighbours, and to about 0.03 electron. A positive imbalance makes Vzz more positive, but uneven p orbitals, which aren't counted, often outweigh it.", "The isomer shift is against a source in Pt, from the density at the nucleus by a straight line that is fitted to the measured shifts of 12 sites. It misses those by nearly a fifth of their range, so the shift isn't given as a value."]}, "run_times": {"this_property": ["r²SCAN single point with electric field gradients (22 atoms, 8×8×8 k-mesh): 2.2 min on 4 vCPUs (Intel Xeon).", "r²SCAN single point with electric field gradients on a coarser k-mesh as a check (22 atoms, 320 k-points): 81 s on 4 vCPUs (Intel Xeon).", "r²SCAN single point (22 atoms, 320 k-points): 13 s on 16 vCPUs (AMD EPYC).", "Together these used 18 vCPU-minutes."]}}